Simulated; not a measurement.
{"formula": "MgIn2Te4", "space_group": "I-4", "property": "Seebeck coefficient against doping and temperature", "of": {"carriers": "holes"}, "method": {"name": "Boltzmann equation at a constant relaxation time, on HSE06's bands with spin–orbit coupling, as our own script fitted them to its levels and r²SCAN's", "program": "The DFT code and BoltzTraP2 26.3.1", "known_error": "In our only tests with gaps over 1 eV in r²SCAN, on three oxides and TiCoSb, whose gaps reach 2.2 eV, it fell short of all 14 measured coefficients, typically by a third."}, "notes": ["Each mass is that of one parabolic band with as many holes and the same conductivity or Seebeck coefficient.", "The values without an axis are for grains of all orientations side by side.", "While one sign of carrier conducts, the coefficient depends on how the relaxation time changes with energy, and not on its length. The second set of values has scattering in proportion to the density of states, which in doped crystals missed measurements by more, nearly always falling short, and sometimes had the wrong sign.", "The highest power factor is sought among the dopings of 10¹⁷ to 10²¹ per cm³ that give the coefficient the carriers' own sign, and leave the Fermi level within 0.5 eV of the gap.", "Doping only moves the Fermi level in the static crystal's bands, which is crude at 10²¹ per cm³. Phonon drag and polarons are left out, and whether the crystal can be so doped or so heated isn't calculated.", "The remaining notes are on the crystal's structure and ground state.", "The gap in r²SCAN+rVV10 is typically 20 to 30% too narrow, by our tests.", "With spin–orbit coupling a gap in r²SCAN+rVV10 is usually too narrow, so it needn't be nearer the real one than the gap without."], "values": {"net_doping_per_cm3": [1e+18, 1e+19, 1e+20, 1e+21], "seebeck_coefficient_microvolt_per_K": {"300 K": [482, 291, 129, 37], "600 K": [590, 393, 207, 72], "900 K": [650, 452, 260, 102]}, "seebeck_coefficient_with_scattering_by_density_of_states_microvolt_per_K": {"300 K": [379, 200, 83, 12], "600 K": [510, 316, 145, 27], "900 K": [575, 378, 192, 44]}, "seebeck_coefficient_by_axis_microvolt_per_K": {"a": {"300 K": [478, 288, 128, 37], "600 K": [589, 392, 207, 71], "900 K": [649, 451, 259, 100]}, "c": {"300 K": [490, 298, 129, 37], "600 K": [592, 395, 207, 74], "900 K": [652, 454, 262, 107]}}, "conductivity_over_relaxation_time_1e18_per_ohm_m_s": {"300 K": [0.043, 0.43, 4.1, 34], "600 K": [0.04, 0.4, 3.9, 33], "900 K": [0.038, 0.38, 3.7, 31]}, "conductivity_over_relaxation_time_by_axis_1e18_per_ohm_m_s": {"a": {"300 K": [0.044, 0.43, 4.1, 34], "600 K": [0.04, 0.4, 3.9, 33], "900 K": [0.037, 0.37, 3.7, 31]}, "c": {"300 K": [0.042, 0.42, 4.1, 34], "600 K": [0.04, 0.4, 4.0, 34], "900 K": [0.038, 0.38, 3.7, 32]}}, "undoped_seebeck_coefficient_microvolt_per_K": {"900 K": -340}, "undoped_seebeck_coefficient_with_scattering_by_density_of_states_microvolt_per_K": {"900 K": -864}, "undoped_seebeck_coefficient_by_axis_microvolt_per_K": {"a": {"900 K": -442}, "c": {"900 K": -38}}, "undoped_conductivity_over_relaxation_time_1e18_per_ohm_m_s": {"900 K": 8.9e-05}, "undoped_conductivity_over_relaxation_time_by_axis_1e18_per_ohm_m_s": {"a": {"900 K": 9.9e-05}, "c": {"900 K": 6.7e-05}}, "undoped_carriers_of_each_sign_per_cm3": {"900 K": 820000000000000.0}, "fermi_level_below_the_valence_band_top_eV": {"300 K": [-0.07, 0.0, 0.08, 0.32], "600 K": [-0.21, -0.09, 0.05, 0.31], "900 K": [-0.37, -0.19, 0.0, 0.29]}, "conductivity_mass_in_electron_masses": {"300 K": [0.65, 0.66, 0.69, 0.82], "600 K": [0.7, 0.7, 0.72, 0.85], "900 K": [0.75, 0.75, 0.76, 0.9]}, "seebeck_mass_in_electron_masses": {"300 K": [0.91, 0.95, 1.1, 1.2], "600 K": [1.1, 1.1, 1.1, 1.2], "900 K": [1.1, 1.1, 1.1, 1.2]}, "highest_power_factor_over_relaxation_time_1e10_W_per_m_K2_s": {"300 K": 6.8, "600 K": 20, "900 K": 35}, "doping_at_that_power_factor_per_cm3": {"300 K": 1e+20, "600 K": 3e+20, "900 K": 5e+20}, "seebeck_coefficient_at_that_power_factor_microvolt_per_K": {"300 K": 120, "600 K": 126, "900 K": 138}, "gap_of_these_bands_eV": 1.74}, "structure": {"cell": {"a": 6.28, "c": 12.486}, "sites": [["Mg", "2a", 0, 0, 0], ["In", "2b", 0, 0, 0.5], ["In", "2c", 0, 0.5, 0.25], ["Te", "8g", 0.2273, 0.273, 0.6359]], "relaxed_in": "r²SCAN+rVV10", "starting_structure": "a calculated one from the Materials Project"}, "ground_state": {"method": "r²SCAN+rVV10", "program": "dft", "energy_above_hull_meV_per_atom": 0, "magnetic_order": "none"}, "notes_on_the_results": {"notes": ["The bands are r²SCAN's, corrected by a fit to HSE06's own levels at 41 k-points. Near the edges the fit misses a point that is left out of it by about 3 meV, on average.", "The bands have a gap of 1.74 eV, against a gap of 1.46 eV in r²SCAN with spin–orbit coupling.", "Within 0.3 eV of their top, the valence bands have maxima at Γ (one valley) and at Γ (one valley, 0.04 eV lower).", "The sums count the calculated bands' states within 1.2 eV of the band edges, with BoltzTraP2's limit on the Fermi function's argument (fd._FD_XMAX) set to 60. For the second set, our script finds the mean squared velocity at each energy in bins of 0.005 meV, on up to eight randomly shifted k-meshes.", "BoltzTraP2 interpolated the bands from 224 k-points that symmetry leaves distinct, and misses further points near the edges by about 1 meV. As a check, the sums were repeated with those further points in the interpolation, with other random shifts. That changes the given tables of Seebeck coefficients and conductivities by 3% or less, with a coefficient's size taken as at least 86 μV/K and at most 500.", "The undoped values hang on the gap, and the coefficient above all on the assumption that electrons and holes have the same relaxation time. At 900 K they hold only for a perfect crystal, since a real one's defects can outnumber so few carriers. At 300 and 600 K so few carriers cross the gap that they aren't given."]}, "run_times": {"this_property": ["r²SCAN single point, 2 runs (7 atoms): 8 s (36 k-points) and 12 s (144 k-points) on 4 vCPUs (AMD EPYC).", "r²SCAN single point with band energies, 2 runs (7 atoms, 36 k-points): 11 s (bands at 13 k-points) and 16 s (bands at 49 k-points) on 4 vCPUs (AMD EPYC).", "r²SCAN+SOC single point with band energies, 4 runs (7 atoms, 36 k-points): from 10 s (bands at 21 k-points) to 31 s (bands at 115 k-points) on 16 vCPUs (AMD EPYC), summing to 83 s.", "r²SCAN+SOC single point with band energies, 2 runs (7 atoms, 36 k-points): 14 s (bands at 3 k-points) and 17 s (bands at 5 k-points) on 4 vCPUs (AMD EPYC).", "Gaussian-process model of a hybrid's correction to the bands, 3 runs: 1 to 2 s each on 4 vCPUs (AMD EPYC), summing to 4 s.", "HSE06+SOC single point with band energies, 2 runs (7 atoms, 16 k-points, light settings): 89 s (bands at 20 k-points) and 96 s (bands at 16 k-points) on 16 vCPUs (AMD EPYC).", "BoltzTraP2, band interpolation and Boltzmann transport, 2 runs (7 atoms, 14 bands): 39 s (224 irreducible k-points) and 44 s (256 irreducible k-points) on 4 vCPUs (AMD EPYC).", "BoltzTraP2, band interpolation and search for valleys (7 atoms, 14 bands, 224 irreducible k-points): 9 s on 4 vCPUs (AMD EPYC).", "Together these used 83 vCPU-minutes."]}}